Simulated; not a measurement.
{"formula": "Ti6PdSb", "space_group": "Pm-3", "property": "surface energy and work function", "of": {"face": "(1 1 0)", "termination": "half a plane of PdSb, with 2 Ti at 0.91 Å beneath it as cut"}, "method": {"name": "r²SCAN on a slab", "program": "dft", "known_error": "In our r²SCAN tests on four faces of Fe and Ni, work functions were 0.25 to 1.0 eV too low, and Fe's mean surface energy matched measurement; other magnets' are untested."}, "notes": ["The slab was started in the crystal's magnetic order, and no other was tried at the face.", "The surface stress is rough: in our test on one face of a metal, it went from 0.8 to 1.9 N/m with the mesh and the thickness.", "The cut leaves half of one plane on each side, and a face that ends in a whole plane can have very different values.", "The slab is bare and stoichiometric. A learned potential (PET-OMat) chose its cut and starting positions, from which r²SCAN relaxed it. A reconstruction may have been missed, and no other thickness was tried.", "The values leave out spin–orbit coupling."], "caution": "The crystal's structure or ground state is in some doubt; see the notes after the results.", "structure": {"cell": {"a": 5.123}, "sites": [["Ti", "6f", 0.2411, 0, 0.5], ["Pd", "1a", 0, 0, 0], ["Sb", "1b", 0.5, 0.5, 0.5]], "relaxed_in": "r²SCAN", "starting_structure": "a calculated one from the Open Quantum Materials Database", "slab": {"atoms": 64, "thickness_A": 14.5, "surface_cell": {"a": 7.25, "b": 10.24, "gamma": 90.0}}}, "values": {"surface_energy_J_per_m2": 1.92, "work_function_eV": 3.9, "tensile_surface_stress_averaged_over_directions_N_per_m": 1.8, "outer_atoms_move_out_from_slab_middle_A": {"Pd": -0.26, "Sb": 0.06}}, "ground_state": {"method": "r²SCAN", "program": "dft", "energy_above_hull_meV_per_atom": 4, "magnetic_order": "antiferromagnetic", "kind_of_order_is_decided_in_this_method": false}, "notes_on_the_results": {"notes": ["The cut breaks 27.0 Ti–Ti (2.47 to 3.14 Å), 16.2 Ti–Pd (2.84 to 2.85 Å) and 16.2 Ti–Sb (2.88 to 2.89 Å) bonds per nm², for the two new faces together.", "Another cut of this face gives 1.93 J/m², as the mean of its two sides.", "Another cut of this face gives 1.92 J/m², as the mean of its two sides.", "The remaining notes are on the crystal's structure and ground state.", "The magnetic order is undecided, since the lowest states are too close to rank with confidence. Only some starts reach its moments, and DFT often gives such a metal moments that the real one lacks, so this one's may not be real."]}, "run_times": {"this_property": ["The learned potential PET-OMat, first guess at the structure, which DFT may not use (16 atoms): 7 s on 4 vCPUs (Intel Xeon).", "The learned potential PET-OMat, screening and relaxations of candidate slabs, 4 runs (at most 96 atoms): from 44 s (1 face) to 1.8 min (9 faces) on 16 vCPUs, summing to 5.4 min.", "r²SCAN relaxation in a fixed cell, 7 runs (spin-polarised, cell with vacuum): from 2.9 min (32 atoms, 25 k-points, 5 steps) to 39 min (64 atoms, 20 k-points, 6 steps) on 16 vCPUs (Intel Xeon), summing to 1.9 h.", "r²SCAN single point, 9 runs (spin-polarised): from 2.5 min (32 atoms, 64 k-points, cell with vacuum) to 25 min (64 atoms, 40 k-points, cell with vacuum) on 16 vCPUs (Intel Xeon), summing to 1.7 h.", "r²SCAN single point, 4 runs (spin-polarised): from 5 s (16 atoms, 832 k-points) to 9 s (16 atoms, 880 k-points) on one H100 GPU, summing to 28 s.", "Together these used 59 vCPU-hours and 28 s of an H100.", "These runs were for 7 cuts of its faces together."]}}